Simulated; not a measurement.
{"formula": "LaBO3", "space_group": "P2_1/m", "property": "point defect", "of": {"defect": "Ge on B's site"}, "method": {"name": "HSE06 supercell at one k-point, with the atoms held where r²SCAN left them after a search in PBEsol, and corrected for its size", "program": "VASP 6.6.1, with our DFT code for the band gap and the permittivities, and pydefect 0.10.1 for the correction"}, "notes": ["Charges from +1 to −1 were calculated, in a supercell of 60 atoms whose images lie 10.0 Å apart. There, at one mean-value k-point, away from Γ, VASP relaxed eleven defect structures with PBEsol, and then, with r²SCAN, the best at each charge that the defect held. A relaxation stops, often at its first step in the second functional, once it is predicted to gain under 4 meV more in the first or 8 meV in the second, and that gain is counted. One that runs out of steps may have up to 50 meV left. The size correction (after Kumagai and Oba) uses a static permittivity of 11.9 to 17.5 by axis.", "Only the nearest neighbours are listed, so longer bonds may be left out.", "The remaining notes are on the crystal's structure and ground state.", "A real form can lie above another if it is made at high pressure or temperature. DFT can also misrank two forms, as r²SCAN puts rutile above anatase, and hcp Co above bcc.", "The gap in r²SCAN is typically 20 to 30% too narrow, by our tests."], "caution": "Some of these results are doubtful; see the notes after them.", "values": {"host_band_gap_eV": 6.25, "stable_charges": [1, -1], "transition_levels": [{"charges": "+1/-1", "above_valence_band_eV": 2.87, "below_conduction_band_eV": 3.38}]}, "structure": {"cell": {"a": 4.188, "b": 5.09, "c": 6.339, "beta": 107.87}, "sites": [["La", "2e", 0.12, 0.25, 0.2756], ["B", "2e", 0.4974, 0.25, 0.753], ["O", "2e", 0.8264, 0.25, 0.8836], ["O", "4f", 0.3421, 0.0173, 0.6721]], "relaxed_in": "r²SCAN", "starting_structure": "a measured one from the Crystallography Open Database"}, "ground_state": {"method": "r²SCAN", "program": "our DFT code", "energy_above_hull_meV_per_atom": 16, "magnetic_order": "none"}, "notes_on_the_results": {"notes": ["VASP then ran HSE06 on three of the defect's structures and on the perfect cell, with the atoms held. Those are the states that were stable in r²SCAN or might become so, and the hybrid hasn't tested any other charge. The valence-band top is the perfect cell's highest level, moved by r²SCAN's step from its k-point to the true top, and the gap of 6.3 eV is HSE06's by our DFT code.", "As the Fermi level rises through the gap, the defect's charge goes from +1 to −1. (+1/−1) lies 2.87 eV above the valence-band top and 3.38 eV below the conduction-band bottom. It takes more than one electron at once (negative U), and there the charge 0 lies 0.36 eV higher.", "Counting from the valence-band top, the study from r²SCAN's energies, in the same gap, has (+1/−1) at 2.74 eV.", "At a charge of +1, it has 4 O at 1.73 to 1.88 Å, where B had 3 O at 1.37 Å, and lies 0.7 Å off the site, and one O atom has moved 1.2 Å towards the defect's site. At a charge of −1, it has 3 O at 1.86 Å, where B had 3 O at 1.37 Å, and lies 0.8 Å off the site.", "Much of the conduction-band bottom lies on La, whose 4f levels r²SCAN misplaces, so the defect's levels are less sure than usual.", "HSE06 often makes so wide a gap too narrow, by a few tenths of an eV or, in the widest, by over 2 eV, so levels may lie further from one edge or both than is given, and one just inside the true gap may be missed.", "The remaining notes are on the crystal's structure and ground state.", "The crystal lies 16 meV per atom above another structure of this formula, a measured one (COD 2208746) in space group Pnma."], "on_the_method": {"known_error": "Twenty donors' levels were 0.13 eV from measured ones on average, but the eight deeper than 0.1 eV were 0.3 off and the worst 1.2."}}, "run_times": {"this_property": ["Our DFT code, r²SCAN single point (10 atoms, 72 k-points): 7 s on 4 vCPUs (AMD EPYC).", "Our DFT code, HSE06 single point with band energies (10 atoms, 40 k-points, bands at 3 k-points): 35 s on 16 vCPUs (AMD EPYC).", "Our DFT code, r²SCAN single point with band energies (10 atoms, 144 k-points, bands at 4 k-points): 9 s on 4 vCPUs (AMD EPYC).", "Our DFT code, r²SCAN DFPT Γ-point phonons, permittivity and Born charges with their ground state (10 atoms, 72 k-points, further k-points of its own for the field's response): 13 s on 16 vCPUs (AMD EPYC).", "pydefect, finite-size charge corrections, 12 runs: 2 to 3 s each on 4 vCPUs, summing to 30 s.", "Its runs, timed or not, include those on the perfect crystal, and the semilocal search for the defect's structures."]}}